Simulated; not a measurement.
{"formula": "Zr5Ti7O24", "space_group": "Pc", "property": "band gap under pressure", "method": {"name": "r²SCAN, from cells of slightly less and more volume with the shape and atoms relaxed, at 0 K", "program": "dft", "known_error": "In our tests of r²SCAN on nine mostly stiff crystals without moments, the gap's dE/d ln V was on average 1.0 eV from the measured one and its dE/dP 7 meV per GPa, though a soft crystal's error per GPa can be many times that."}, "notes": ["The remaining notes are on the crystal's structure and ground state.", "In a wide-gap oxide of Ti, V, Nb, Ta, Mo or W, the gap in r²SCAN is typically 0 to 15% below the measured edge of absorption, by our tests."], "caution": "Some of these results are doubtful; see the notes after them.", "structure": {"cell": {"a": 5.352, "b": 14.392, "c": 11.375, "beta": 118.16}, "sites": [["Zr", "2a", 0, 0.0793, 0], ["Zr", "2a", -0.0001, 0.2516, 0.466], ["Zr", "2a", 0.2874, 0.2568, 0.2207], ["Zr", "2a", 0.4994, 0.2549, 0.9707], ["Zr", "2a", 0.7786, 0.251, 0.7159], ["Ti", "2a", 0.2982, 0.4179, 0.6835], ["Ti", "2a", 0.3534, 0.0835, 0.7489], ["Ti", "2a", 0.4155, 0.4204, 0.4347], ["Ti", "2a", 0.4724, 0.0847, 0.4928], ["Ti", "2a", 0.8022, 0.4223, 0.1843], ["Ti", "2a", 0.8403, 0.0845, 0.2418], ["Ti", "2a", 0.9175, 0.419, 0.9337], ["O", "2a", 0.0141, 0.3302, 0.6259], ["O", "2a", 0.0565, 0.34, 0.328], ["O", "2a", 0.072, 0.0065, 0.1698], ["O", "2a", 0.0834, 0.3317, 0.8738], ["O", "2a", 0.0777, 0.0225, 0.4038], ["O", "2a", 0.1894, 0.4887, 0.5177], ["O", "2a", 0.1939, 0.1678, 0.8156], ["O", "2a", 0.198, 0.4902, 0.2686], ["O", "2a", 0.2263, 0.1692, 0.3536], ["O", "2a", 0.2847, 0.1814, 0.065], ["O", "2a", 0.3235, 0.1621, 0.6029], ["O", "2a", 0.4477, 0.3372, 0.5779], ["O", "2a", 0.5115, 0.3382, 0.1253], ["O", "2a", 0.5539, 0.3383, 0.8287], ["O", "2a", 0.5504, 0.0024, 0.6509], ["O", "2a", 0.5774, 0.0079, 0.909], ["O", "2a", 0.5922, 0.3347, 0.3775], ["O", "2a", 0.6928, 0.4904, 0.0182], ["O", "2a", 0.6956, 0.4869, 0.7674], ["O", "2a", 0.6945, 0.1738, 0.3105], ["O", "2a", 0.7139, 0.1636, 0.8478], ["O", "2a", 0.7669, 0.1699, 0.5606], ["O", "2a", 0.8276, 0.1657, 0.1039], ["O", "2a", 0.9457, 0.339, 0.0776]], "relaxed_in": "r²SCAN", "starting_structure": "a calculated one from the Materials Project"}, "values": {"gap_slope_with_pressure_meV_per_GPa": null, "gap_slope_with_log_volume_eV": null, "least_direct_gap_slope_with_log_volume_eV": null, "hydrostatic_bulk_modulus_GPa": null}, "ground_state": {"method": "r²SCAN", "program": "dft", "energy_above_hull_meV_per_atom": 13, "band_gap_eV": 3.58, "magnetic_order": "none"}, "notes_on_the_results": {"notes": ["Under pressure the structure rearranges, with atoms moving by up to 0.12 Å, so the numbers that follow may be far off, and don't count as results. With 2% less and more volume (steps of 0.02 in ln V), and the shape and atoms relaxed, the pressure changes by +3.62 and −2.75 GPa, which is a bulk modulus of 159 GPa. Each 1% of volume changes a by 0.69%, b by 0.10% and c by 0.28%, and the angles too. The r²SCAN gap changes by −4 meV when squeezed and by −35 meV when stretched. Those make no single slope. The squeezed side alone gives a dE/d ln V of 0.21 eV and the stretched side −1.75, and neither counts as a result. The least direct gap changes by −9 meV when squeezed and by −35 meV when stretched. Those make no single slope. The squeezed side alone gives a dE/d ln V of 0.45 eV and the stretched side −1.77, and neither counts as a result."]}, "run_times": {"this_property": ["r²SCAN relaxation in a fixed cell, 9 runs (72 atoms, 56 k-points): from 3.0 min (7 steps) to 5.4 min (6 steps) on 16 vCPUs, summing to 37 min.", "r²SCAN single point with band energies, 3 runs (72 atoms, 20 k-points, bands at 28 k-points): 31 to 51 s each on 16 vCPUs (AMD EPYC), summing to 2.1 min.", "Together these used 10 vCPU-hours."]}}